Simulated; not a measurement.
{"material": "amorphous Sc₀.₆Sn₀.₄O₁.₇ on 4H-SiC", "family": "amorphous insulators on GaN and silicon carbide", "design": {"channel": "4H-SiC", "host": "Sc", "guest": "Sn", "share": 0.4, "nitrogen": 0}, "what": "one periodic stack of partly crystallised Sc₀.₆Sn₀.₄O₁.₇ and 4H-SiC(0001), with two interfaces", "formula": "Sc22Sn15C120H24O75Si120", "method": "Quenched from the melt with the learned potential PET-MAD, and partly relaxed in r²SCAN with the channel's inner planes held. The barriers use this stack's line-up, HSE06 edges for the channel, and dielectric-dependent PBE0 edges for the vibrating glass. The channel is two mirrored halves, whose backs are capped with hydrogen and face each other across a gap.", "check_against_measurements": {"summary": "Barriers for holes were compared with 18 photoemission values from three groups, mostly of simple oxides on GaN. A change of insulator within one group's values was 0.63 eV off, against 1.03 eV for predicting no change, but among the metal oxides alone it was hardly better than predicting no change. Barriers for electrons failed the same check (1.6 eV off, no better than no change), and oxynitrides, the interface's own dipole and the other properties are unchecked.", "properties": {"barrier for holes": {"bar": "missed, with an error in a change of 0.63 eV, where 0.5 was allowed and predicting no change gives 1.03", "least_change_taken_as_resolved": "0.65 eV"}}, "failed": {"barrier for electrons": "an error in a change of 1.63 eV, against a bar of 0.50 and 1.60 for predicting no change"}}, "known_limit": "Against 12 measured cases on GaN and SiC, ten of this method's conduction edges were within about 0.8 eV, as often high as low. MgO's was about 3 eV too low, and that of an oxide of Al and Ti 1.5 eV too high. So a change in the barrier for electrons between insulators was no better than predicting none.", "caveats": ["By our own rule, a cell is partly crystallised if its cations' strongest Bragg peak is over half a perfect crystal's. Glassy ones have 0.15 to 0.4 of it, and some lie between.", "The hybrid's gaps of these glasses can miss those of real films by about 2 eV either way. Silica's is 9.9 eV against a measured 8.9 (Afanas'ev and Stesmans, 2000), and MgO's barriers on GaN are 2.3 eV for holes and 0.1 for electrons, against a measured 1.2 and 2.8 (Supardan and colleagues, 2019)."], "quench_ps": 14.1, "partly_crystallised": true, "strongest_bragg_peak_of_the_cations": 0.62, "barriers_ev": {"electrons": null, "holes": null}, "r2scan_gap_at_one_k_point_ev": 0.016, "largest_force_left_ev_angstrom": 0.104, "structure_from_learned_potential": {"lattice_angstrom": [[9.228, 5.328, 0.0], [-9.228, 5.328, 0.0], [0.0, 0.0, 45.928]], "sites_fractional": [["Si", 0.0022, 0.5033, 0.598], ["Si", 0.1645, 0.8352, 0.5974], ["Si", 0.0032, 0.005, 0.5976], ["Si", 0.1675, 0.3374, 0.597], ["Si", 0.3339, 0.6727, 0.5967], ["Si", 0.3326, 0.1705, 0.5972], ["Si", 0.5017, 0.5039, 0.596], ["Si", 0.6656, 0.838, 0.5969], ["Si", 0.5009, 0.0052, 0.5972], ["Si", 0.6703, 0.3366, 0.5966], ["Si", 0.8336, 0.6719, 0.597], ["Si", 0.8353, 0.1722, 0.598], ["C", 0.1674, 0.6703, 0.5831], ["C", 0.3319, 0.003, 0.5837], ["C", 0.1672, 0.1712, 0.583], ["C", 0.3345, 0.5044, 0.5835], ["C", 0.5, 0.8371, 0.5827], ["C", 0.5008, 0.3365, 0.583], ["C", 0.6668, 0.6703, 0.583], ["C", 0.8347, 0.0032, 0.584], ["C", 0.6682, 0.1696, 0.5828], ["C", 0.8363, 0.5055, 0.5836], ["C", 0.9998, 0.837, 0.583], ["C", 0.0024, 0.3376, 0.5831], ["Si", 0.1667, 0.6672, 0.5422], ["Si", 0.3329, 0.0004, 0.5424], ["Si", 0.1664, 0.1673, 0.5421], ["Si", 0.3333, 0.5007, 0.5421], ["Si", 0.4999, 0.8341, 0.542], ["Si", 0.5, 0.3336, 0.5421], ["Si", 0.6668, 0.6673, 0.5419], ["Si", 0.8336, 0.0007, 0.5426], ["Si", 0.6671, 0.167, 0.5422], ["Si", 0.8342, 0.5011, 0.5424], ["Si", 0.9999, 0.8339, 0.5422], ["Si", 0.0003, 0.334, 0.5423], ["C", 0.1667, 0.5, 0.5283], ["C", 0.3333, 0.8333, 0.5283], ["C", 0.1667, 1.0, 0.5283], ["C", 0.3333, 0.3333, 0.5283], ["C", 0.5, 0.6667, 0.5283], ["C", 0.5, 0.1667, 0.5283], ["C", 0.6667, 0.5, 0.5283], ["C", 0.8333, 0.8333, 0.5283], ["C", 0.6667, 1.0, 0.5283], ["C", 0.8333, 0.3333, 0.5283], ["C", 0.0, 0.6667, 0.5283], ["C", 0.0, 0.1667, 0.5283], ["Si", 0.1667, 0.5, 0.487], ["Si", 0.3333, 0.8333, 0.487], ["Si", 0.1667, 1.0, 0.487], ["Si", 0.3333, 0.3333, 0.487], ["Si", 0.5, 0.6667, 0.487], ["Si", 0.5, 0.1667, 0.487], ["Si", 0.6667, 0.5, 0.487], ["Si", 0.8333, 0.8333, 0.487], ["Si", 0.6667, 1.0, 0.487], ["Si", 0.8333, 0.3333, 0.487], ["Si", 0.0, 0.6667, 0.487], ["Si", 0.0, 0.1667, 0.487], ["C", 0.1667, 0.6667, 0.4733], ["C", 0.3333, 0.0, 0.4733], ["C", 0.1667, 0.1667, 0.4733], ["C", 0.3333, 0.5, 0.4733], ["C", 0.5, 0.8333, 0.4733], ["C", 0.5, 0.3333, 0.4733], ["C", 0.6667, 0.6667, 0.4733], ["C", 0.8333, 0.0, 0.4733], ["C", 0.6667, 0.1667, 0.4733], ["C", 0.8333, 0.5, 0.4733], ["C", 0.0, 0.8333, 0.4733], ["C", 0.0, 0.3333, 0.4733], ["Si", 0.1667, 0.6667, 0.4322], ["Si", 0.3333, 0.0, 0.4322], ["Si", 0.1667, 0.1667, 0.4322], ["Si", 0.3333, 0.5, 0.4322], ["Si", 0.5, 0.8333, 0.4322], ["Si", 0.5, 0.3333, 0.4322], ["Si", 0.6667, 0.6667, 0.4322], ["Si", 0.8333, 0.0, 0.4322], ["Si", 0.6667, 0.1667, 0.4322], ["Si", 0.8333, 0.5, 0.4322], ["Si", 0.0, 0.8333, 0.4322], ["Si", 0.0, 0.3333, 0.4322], ["C", 1.0, 0.5, 0.4186], ["C", 0.1667, 0.8333, 0.4186], ["C", 0.0, 0.0, 0.4186], ["C", 0.1667, 0.3333, 0.4186], ["C", 0.3333, 0.6667, 0.4186], ["C", 0.3333, 0.1667, 0.4186], ["C", 0.5, 0.5, 0.4186], ["C", 0.6667, 0.8333, 0.4186], ["C", 0.5, 1.0, 0.4186], ["C", 0.6667, 0.3333, 0.4186], ["C", 0.8333, 0.6667, 0.4186], ["C", 0.8333, 0.1667, 0.4186], ["Si", 1.0, 0.5, 0.3774], ["Si", 0.1667, 0.8333, 0.3774], ["Si", 0.0, 0.0, 0.3774], ["Si", 0.1667, 0.3333, 0.3774], ["Si", 0.3333, 0.6667, 0.3774], ["Si", 0.3333, 0.1667, 0.3774], ["Si", 0.5, 0.5, 0.3774], ["Si", 0.6667, 0.8333, 0.3774], ["Si", 0.5, 1.0, 0.3774], ["Si", 0.6667, 0.3333, 0.3774], ["Si", 0.8333, 0.6667, 0.3774], ["Si", 0.8333, 0.1667, 0.3774], ["C", 0.1667, 0.6667, 0.3637], ["C", 0.3333, 0.0, 0.3637], ["C", 0.1667, 0.1667, 0.3637], ["C", 0.3333, 0.5, 0.3637], ["C", 0.5, 0.8333, 0.3637], ["C", 0.5, 0.3333, 0.3637], ["C", 0.6667, 0.6667, 0.3637], ["C", 0.8333, 0.0, 0.3637], ["C", 0.6667, 0.1667, 0.3637], ["C", 0.8333, 0.5, 0.3637], ["C", 0.0, 0.8333, 0.3637], ["C", 0.0, 0.3333, 0.3637], ["H", 0.1667, 0.6667, 0.3404], ["H", 0.3333, 0.0, 0.3404], ["H", 0.1667, 0.1667, 0.3404], ["H", 0.3333, 0.5, 0.3404], ["H", 0.5, 0.8333, 0.3404], ["H", 0.5, 0.3333, 0.3404], ["H", 0.6667, 0.6667, 0.3404], ["H", 0.8333, 0.0, 0.3404], ["H", 0.6667, 0.1667, 0.3404], ["H", 0.8333, 0.5, 0.3404], ["H", 0.0, 0.8333, 0.3404], ["H", 0.0, 0.3333, 0.3404], ["Si", 0.9992, 0.5, 0.9997], ["Si", 0.1659, 0.8352, 0.0001], ["Si", 0.9981, 0.9998, 0.9996], ["Si", 0.1656, 0.3303, 0.9991], ["Si", 0.3318, 0.6632, 0.9996], ["Si", 0.3322, 0.166, 0.9995], ["Si", 0.5, 0.5011, 0.9988], ["Si", 0.6667, 0.8319, 0.9991], ["Si", 0.4986, 0.9983, 0.9994], ["Si", 0.6658, 0.3305, 0.9995], ["Si", 0.8313, 0.6646, 0.9995], ["Si", 0.8309, 0.1646, 0.999], ["C", 0.1655, 0.6657, 0.0136], ["C", 0.3334, 0.0001, 0.0138], ["C", 0.1658, 0.1664, 0.0141], ["C", 0.3316, 0.497, 0.0134], ["C", 0.4982, 0.831, 0.0132], ["C", 0.5008, 0.3339, 0.0129], ["C", 0.6662, 0.6651, 0.0139], ["C", 0.8317, 0.0003, 0.0136], ["C", 0.6656, 0.1651, 0.0137], ["C", 0.8326, 0.4984, 0.0134], ["C", 0.9972, 0.8318, 0.0135], ["C", 0.9992, 0.3327, 0.0128], ["Si", 0.1665, 0.6665, 0.0545], ["Si", 0.3334, 0.0001, 0.0545], ["Si", 0.1666, 0.1668, 0.0546], ["Si", 0.3331, 0.4993, 0.0544], ["Si", 0.4996, 0.8329, 0.0542], ["Si", 0.5002, 0.3336, 0.0541], ["Si", 0.6666, 0.6663, 0.0545], ["Si", 0.833, 0.0002, 0.0543], ["Si", 0.6664, 0.1662, 0.0545], ["Si", 0.8332, 0.4998, 0.0545], ["Si", 0.9993, 0.8331, 0.0544], ["Si", 0.0, 0.3331, 0.0542], ["C", 0.1667, 0.5, 0.0684], ["C", 0.3333, 0.8333, 0.0684], ["C", 0.1667, 1.0, 0.0684], ["C", 0.3333, 0.3333, 0.0684], ["C", 0.5, 0.6667, 0.0684], ["C", 0.5, 0.1667, 0.0684], ["C", 0.6667, 0.5, 0.0684], ["C", 0.8333, 0.8333, 0.0684], ["C", 0.6667, 1.0, 0.0684], ["C", 0.8333, 0.3333, 0.0684], ["C", 0.0, 0.6667, 0.0684], ["C", 0.0, 0.1667, 0.0684], ["Si", 0.1667, 0.5, 0.1096], ["Si", 0.3333, 0.8333, 0.1096], ["Si", 0.1667, 1.0, 0.1096], ["Si", 0.3333, 0.3333, 0.1096], ["Si", 0.5, 0.6667, 0.1096], ["Si", 0.5, 0.1667, 0.1096], ["Si", 0.6667, 0.5, 0.1096], ["Si", 0.8333, 0.8333, 0.1096], ["Si", 0.6667, 1.0, 0.1096], ["Si", 0.8333, 0.3333, 0.1096], ["Si", 0.0, 0.6667, 0.1096], ["Si", 0.0, 0.1667, 0.1096], ["C", 0.1667, 0.6667, 0.1234], ["C", 0.3333, 0.0, 0.1234], ["C", 0.1667, 0.1667, 0.1234], ["C", 0.3333, 0.5, 0.1234], ["C", 0.5, 0.8333, 0.1234], ["C", 0.5, 0.3333, 0.1234], ["C", 0.6667, 0.6667, 0.1234], ["C", 0.8333, 0.0, 0.1234], ["C", 0.6667, 0.1667, 0.1234], ["C", 0.8333, 0.5, 0.1234], ["C", 0.0, 0.8333, 0.1234], ["C", 0.0, 0.3333, 0.1234], ["Si", 0.1667, 0.6667, 0.1645], ["Si", 0.3333, 0.0, 0.1645], ["Si", 0.1667, 0.1667, 0.1645], ["Si", 0.3333, 0.5, 0.1645], ["Si", 0.5, 0.8333, 0.1645], ["Si", 0.5, 0.3333, 0.1645], ["Si", 0.6667, 0.6667, 0.1645], ["Si", 0.8333, 0.0, 0.1645], ["Si", 0.6667, 0.1667, 0.1645], ["Si", 0.8333, 0.5, 0.1645], ["Si", 0.0, 0.8333, 0.1645], ["Si", 0.0, 0.3333, 0.1645], ["C", 1.0, 0.5, 0.1781], ["C", 0.1667, 0.8333, 0.1781], ["C", 0.0, 0.0, 0.1781], ["C", 0.1667, 0.3333, 0.1781], ["C", 0.3333, 0.6667, 0.1781], ["C", 0.3333, 0.1667, 0.1781], ["C", 0.5, 0.5, 0.1781], ["C", 0.6667, 0.8333, 0.1781], ["C", 0.5, 1.0, 0.1781], ["C", 0.6667, 0.3333, 0.1781], ["C", 0.8333, 0.6667, 0.1781], ["C", 0.8333, 0.1667, 0.1781], ["Si", 1.0, 0.5, 0.2193], ["Si", 0.1667, 0.8333, 0.2193], ["Si", 0.0, 0.0, 0.2193], ["Si", 0.1667, 0.3333, 0.2193], ["Si", 0.3333, 0.6667, 0.2193], ["Si", 0.3333, 0.1667, 0.2193], ["Si", 0.5, 0.5, 0.2193], ["Si", 0.6667, 0.8333, 0.2193], ["Si", 0.5, 1.0, 0.2193], ["Si", 0.6667, 0.3333, 0.2193], ["Si", 0.8333, 0.6667, 0.2193], ["Si", 0.8333, 0.1667, 0.2193], ["C", 0.1667, 0.6667, 0.233], ["C", 0.3333, 0.0, 0.233], ["C", 0.1667, 0.1667, 0.233], ["C", 0.3333, 0.5, 0.233], ["C", 0.5, 0.8333, 0.233], ["C", 0.5, 0.3333, 0.233], ["C", 0.6667, 0.6667, 0.233], ["C", 0.8333, 0.0, 0.233], ["C", 0.6667, 0.1667, 0.233], ["C", 0.8333, 0.5, 0.233], ["C", 0.0, 0.8333, 0.233], ["C", 0.0, 0.3333, 0.233], ["H", 0.1667, 0.6667, 0.2563], ["H", 0.3333, 0.0, 0.2563], ["H", 0.1667, 0.1667, 0.2563], ["H", 0.3333, 0.5, 0.2563], ["H", 0.5, 0.8333, 0.2563], ["H", 0.5, 0.3333, 0.2563], ["H", 0.6667, 0.6667, 0.2563], ["H", 0.8333, 0.0, 0.2563], ["H", 0.6667, 0.1667, 0.2563], ["H", 0.8333, 0.5, 0.2563], ["H", 0.0, 0.8333, 0.2563], ["H", 0.0, 0.3333, 0.2563], ["O", 0.161, 0.3273, 0.9627], ["O", 0.3434, 0.6424, 0.8577], ["Sn", 0.6944, 0.4922, 0.8311], ["Sc", 0.0034, 0.8482, 0.6617], ["O", 0.4792, 0.9579, 0.8614], ["O", 0.6222, 0.6339, 0.8098], ["Sn", 0.329, 0.5133, 0.6608], ["Sn", 0.8303, 0.5389, 0.7089], ["Sc", 0.6415, 0.0204, 0.8329], ["Sc", 0.3959, 0.0341, 0.778], ["Sc", 0.8069, 0.8235, 0.8277], ["O", 0.6647, 0.9905, 0.9106], ["Sn", 0.3388, 0.99, 0.884], ["O", 0.6516, 0.5115, 0.6835], ["O", 0.158, 0.988, 0.9051], ["O", 0.673, 0.826, 0.9647], ["O", 0.6756, 0.3264, 0.9636], ["O", 0.18, 0.3268, 0.8479], ["O", 0.1662, 0.8332, 0.9651], ["O", 0.3267, 0.1669, 0.9648], ["O", 0.8218, 0.319, 0.9174], ["Sc", 0.1849, 0.6968, 0.9407], ["O", 0.8194, 0.1595, 0.737], ["O", 0.5526, 0.0471, 0.7995], ["Sc", 0.1737, 0.1744, 0.874], ["Sc", 0.6997, 0.6926, 0.765], ["Sc", 0.3968, 0.5149, 0.8328], ["O", 0.835, 0.6837, 0.8544], ["O", 0.8387, 0.8383, 0.9086], ["O", 0.0061, 0.4917, 0.8514], ["O", 0.4997, 0.686, 0.6788], ["O", 0.3272, 0.8533, 0.6849], ["O", 0.4976, 0.5133, 0.9635], ["Sc", 0.8304, 0.0153, 0.7054], ["Sn", 0.6454, 0.1373, 0.9356], ["Sc", 0.514, 0.8892, 0.664], ["O", 0.5039, 0.5097, 0.6329], ["O", 0.3306, 0.6736, 0.6329], ["O", 0.3479, 0.1656, 0.7978], ["Sn", 0.3163, 0.0036, 0.7107], ["O", 0.1594, 0.5044, 0.6799], ["Sc", 0.4932, 0.3392, 0.8937], ["O", 0.3137, 0.8004, 0.9059], ["O", 0.6518, 0.8315, 0.6325], ["O", 0.6685, 0.3786, 0.7335], ["O", 0.5371, 0.56, 0.7412], ["O", 0.8471, 0.1869, 0.6325], ["O", 0.8289, 0.6895, 0.6328], ["Sn", 0.8631, 0.0914, 0.773], ["O", 0.0002, 0.6504, 0.9108], ["O", 0.9988, 0.6827, 0.6846], ["O", 0.4846, 0.057, 0.7382], ["Sc", 0.501, 0.8022, 0.8857], ["O", 0.1777, 0.3429, 0.6333], ["O", 0.1586, 0.5063, 0.9138], ["O", 0.5006, 0.1541, 0.9097], ["O", 0.024, 0.0123, 0.633], ["O", 0.6647, 0.0292, 0.6897], ["Sn", 0.671, 0.6877, 0.6598], ["O", 0.7577, 0.9602, 0.8052], ["Sc", 0.16, 0.172, 0.6641], ["O", 0.9975, 0.5038, 0.963], ["O", 0.3193, 0.2317, 0.7374], ["O", 0.353, 0.3572, 0.6808], ["Sn", 0.1646, 0.629, 0.8764], ["Sn", 0.8344, 0.0091, 0.8873], ["Sc", 0.6703, 0.1922, 0.7174], ["O", 0.8201, 0.648, 0.9637], ["O", 0.0123, 0.5054, 0.6332], ["O", 0.1556, 0.8111, 0.8632], ["Sn", 0.9812, 0.8061, 0.8847], ["Sn", 0.2611, 0.26, 0.777], ["O", 0.8312, 0.843, 0.6827], ["O", 0.3323, 0.184, 0.6326], ["O", 0.004, 0.0071, 0.9649], ["O", 0.9004, 0.8034, 0.7917], ["Sc", 0.1651, 0.1205, 0.9388], ["O", 0.8125, 0.9075, 0.7456], ["O", 1.0, 0.179, 0.684], ["O", 0.0587, 0.1048, 0.7693], ["O", 0.2037, 0.9195, 0.7483], ["O", 0.015, 0.1672, 0.908], ["O", 0.317, 0.6472, 0.9642], ["O", 0.9813, 0.9845, 0.8598], ["O", 0.8608, 0.6808, 0.7396], ["Sc", 0.1582, 0.6778, 0.6628], ["O", 0.6707, 0.5035, 0.914], ["O", 0.5035, 0.0012, 0.9642], ["O", 0.3061, 0.3118, 0.9106], ["O", 0.6743, 0.8628, 0.8589], ["Sc", 0.3405, 0.4958, 0.9345], ["O", 0.8316, 0.1584, 0.8572], ["Sn", 0.4919, 0.388, 0.7185], ["Sc", 0.5128, 0.3133, 0.656], ["Sc", 0.004, 0.8861, 0.7561], ["O", 0.512, 0.4518, 0.8567], ["O", 0.1458, 0.8205, 0.6327], ["Sc", 0.676, 0.6923, 0.9355], ["O", 0.9362, 0.2763, 0.7957], ["O", 0.83, 0.1745, 0.9633], ["O", 0.3011, 0.4395, 0.7948], ["O", 0.1566, 0.0092, 0.6872], ["O", 0.4816, 0.2001, 0.6923], ["O", 0.3484, 0.1638, 0.8652], ["O", 0.4989, 0.6501, 0.9123], ["Sc", 0.9564, 0.3288, 0.664], ["Sc", 0.9985, 0.3151, 0.9331], ["O", 0.67, 0.3408, 0.6314], ["Sn", 0.9971, 0.3176, 0.8358], ["Sn", 0.8253, 0.4956, 0.9358], ["O", 0.8357, 0.3672, 0.6921], ["O", 0.4994, 0.0021, 0.6319]]}, "structure_after_r2scan": {"lattice_angstrom": [[9.228, 5.328, 0.0], [-9.228, 5.328, 0.0], [0.0, 0.0, 45.928]], "sites_fractional": [["Si", 0.0025, 0.5024, 0.598], ["Si", 0.1649, 0.8338, 0.5974], ["Si", 0.0036, 0.004, 0.5976], ["Si", 0.1677, 0.3363, 0.597], ["Si", 0.3344, 0.6717, 0.5967], ["Si", 0.3331, 0.1696, 0.597], ["Si", 0.5018, 0.503, 0.596], ["Si", 0.666, 0.837, 0.597], ["Si", 0.5016, 0.0043, 0.5973], ["Si", 0.6708, 0.3361, 0.5965], ["Si", 0.8335, 0.6709, 0.5969], ["Si", 0.8356, 0.1713, 0.598], ["C", 0.1673, 0.6688, 0.5831], ["C", 0.3317, 0.0015, 0.5837], ["C", 0.167, 0.1699, 0.583], ["C", 0.3343, 0.503, 0.5835], ["C", 0.4999, 0.8359, 0.5828], ["C", 0.5008, 0.3354, 0.583], ["C", 0.6665, 0.6691, 0.5829], ["C", 0.8344, 0.0018, 0.584], ["C", 0.6678, 0.1683, 0.5827], ["C", 0.8361, 0.5043, 0.5835], ["C", 0.9997, 0.8356, 0.583], ["C", 0.0019, 0.336, 0.5831], ["Si", 0.167, 0.6673, 0.5422], ["Si", 0.3332, 0.0004, 0.5425], ["Si", 0.1667, 0.1674, 0.5421], ["Si", 0.3335, 0.5007, 0.5421], ["Si", 0.5002, 0.8342, 0.5421], ["Si", 0.5004, 0.3338, 0.5421], ["Si", 0.667, 0.6674, 0.542], ["Si", 0.8339, 0.0008, 0.5426], ["Si", 0.6674, 0.1671, 0.5422], ["Si", 0.8346, 0.5012, 0.5424], ["Si", 0.0003, 0.834, 0.5422], ["Si", 0.0006, 0.3341, 0.5423], ["C", 0.1667, 0.5, 0.5283], ["C", 0.3333, 0.8333, 0.5283], ["C", 0.1667, 1.0, 0.5283], ["C", 0.3333, 0.3333, 0.5283], ["C", 0.5, 0.6667, 0.5283], ["C", 0.5, 0.1667, 0.5283], ["C", 0.6667, 0.5, 0.5283], ["C", 0.8333, 0.8333, 0.5283], ["C", 0.6667, 1.0, 0.5283], ["C", 0.8333, 0.3333, 0.5283], ["C", 0.0, 0.6667, 0.5283], ["C", 0.0, 0.1667, 0.5283], ["Si", 0.1667, 0.5, 0.487], ["Si", 0.3333, 0.8333, 0.487], ["Si", 0.1667, 1.0, 0.487], ["Si", 0.3333, 0.3333, 0.487], ["Si", 0.5, 0.6667, 0.487], ["Si", 0.5, 0.1667, 0.487], ["Si", 0.6667, 0.5, 0.487], ["Si", 0.8333, 0.8333, 0.487], ["Si", 0.6667, 1.0, 0.487], ["Si", 0.8333, 0.3333, 0.487], ["Si", 0.0, 0.6667, 0.487], ["Si", 0.0, 0.1667, 0.487], ["C", 0.1667, 0.6667, 0.4733], ["C", 0.3333, 0.0, 0.4733], ["C", 0.1667, 0.1667, 0.4733], ["C", 0.3333, 0.5, 0.4733], ["C", 0.5, 0.8333, 0.4733], ["C", 0.5, 0.3333, 0.4733], ["C", 0.6667, 0.6667, 0.4733], ["C", 0.8333, 0.0, 0.4733], ["C", 0.6667, 0.1667, 0.4733], ["C", 0.8333, 0.5, 0.4733], ["C", 0.0, 0.8333, 0.4733], ["C", 0.0, 0.3333, 0.4733], ["Si", 0.1667, 0.6667, 0.4322], ["Si", 0.3333, 0.0, 0.4322], ["Si", 0.1667, 0.1667, 0.4322], ["Si", 0.3333, 0.5, 0.4322], ["Si", 0.5, 0.8333, 0.4322], ["Si", 0.5, 0.3333, 0.4322], ["Si", 0.6667, 0.6667, 0.4322], ["Si", 0.8333, 0.0, 0.4322], ["Si", 0.6667, 0.1667, 0.4322], ["Si", 0.8333, 0.5, 0.4322], ["Si", 0.0, 0.8333, 0.4322], ["Si", 0.0, 0.3333, 0.4322], ["C", 1.0, 0.5, 0.4186], ["C", 0.1667, 0.8333, 0.4186], ["C", 0.0, 0.0, 0.4186], ["C", 0.1667, 0.3333, 0.4186], ["C", 0.3333, 0.6667, 0.4186], ["C", 0.3333, 0.1667, 0.4186], ["C", 0.5, 0.5, 0.4186], ["C", 0.6667, 0.8333, 0.4186], ["C", 0.5, 1.0, 0.4186], ["C", 0.6667, 0.3333, 0.4186], ["C", 0.8333, 0.6667, 0.4186], ["C", 0.8333, 0.1667, 0.4186], ["Si", 1.0, 0.5, 0.3774], ["Si", 0.1667, 0.8333, 0.3774], ["Si", 0.0, 0.0, 0.3774], ["Si", 0.1667, 0.3333, 0.3774], ["Si", 0.3333, 0.6667, 0.3774], ["Si", 0.3333, 0.1667, 0.3774], ["Si", 0.5, 0.5, 0.3774], ["Si", 0.6667, 0.8333, 0.3774], ["Si", 0.5, 1.0, 0.3774], ["Si", 0.6667, 0.3333, 0.3774], ["Si", 0.8333, 0.6667, 0.3774], ["Si", 0.8333, 0.1667, 0.3774], ["C", 0.1667, 0.6667, 0.3637], ["C", 0.3333, 0.0, 0.3637], ["C", 0.1667, 0.1667, 0.3637], ["C", 0.3333, 0.5, 0.3637], ["C", 0.5, 0.8333, 0.3637], ["C", 0.5, 0.3333, 0.3637], ["C", 0.6667, 0.6667, 0.3637], ["C", 0.8333, 0.0, 0.3637], ["C", 0.6667, 0.1667, 0.3637], ["C", 0.8333, 0.5, 0.3637], ["C", 0.0, 0.8333, 0.3637], ["C", 0.0, 0.3333, 0.3637], ["H", 0.1667, 0.6667, 0.3404], ["H", 0.3333, 0.0, 0.3404], ["H", 0.1667, 0.1667, 0.3404], ["H", 0.3333, 0.5, 0.3404], ["H", 0.5, 0.8333, 0.3404], ["H", 0.5, 0.3333, 0.3404], ["H", 0.6667, 0.6667, 0.3404], ["H", 0.8333, 0.0, 0.3404], ["H", 0.6667, 0.1667, 0.3404], ["H", 0.8333, 0.5, 0.3404], ["H", 0.0, 0.8333, 0.3404], ["H", 0.0, 0.3333, 0.3404], ["Si", 0.9995, 0.4986, 0.9996], ["Si", 0.1668, 0.8339, 0.9998], ["Si", 0.999, 0.9983, 0.9995], ["Si", 0.1658, 0.329, 0.999], ["Si", 0.3321, 0.662, 0.9994], ["Si", 0.3336, 0.1652, 0.9995], ["Si", 0.5003, 0.4997, 0.9989], ["Si", 0.6677, 0.831, 0.9989], ["Si", 0.4999, 0.9976, 0.9993], ["Si", 0.6663, 0.3291, 0.9995], ["Si", 0.8319, 0.663, 0.9994], ["Si", 0.8317, 0.1634, 0.999], ["C", 0.1654, 0.664, 0.0136], ["C", 0.3332, 0.998, 0.0138], ["C", 0.1654, 0.1644, 0.014], ["C", 0.3313, 0.4953, 0.0134], ["C", 0.4979, 0.8289, 0.0131], ["C", 0.5007, 0.332, 0.013], ["C", 0.6661, 0.6632, 0.0138], ["C", 0.8315, 0.9981, 0.0136], ["C", 0.6655, 0.1631, 0.0138], ["C", 0.8323, 0.4964, 0.0134], ["C", 0.9972, 0.8297, 0.0134], ["C", 0.999, 0.3308, 0.0128], ["Si", 0.1668, 0.6666, 0.0545], ["Si", 0.3338, 0.0002, 0.0545], ["Si", 0.167, 0.167, 0.0545], ["Si", 0.3333, 0.4993, 0.0544], ["Si", 0.5, 0.8329, 0.0542], ["Si", 0.5006, 0.3338, 0.0542], ["Si", 0.667, 0.6666, 0.0544], ["Si", 0.8334, 0.0002, 0.0543], ["Si", 0.6668, 0.1664, 0.0545], ["Si", 0.8335, 0.4999, 0.0545], ["Si", 0.9996, 0.8331, 0.0544], ["Si", 0.0003, 0.3332, 0.0542], ["C", 0.1667, 0.5, 0.0684], ["C", 0.3333, 0.8333, 0.0684], ["C", 0.1667, 1.0, 0.0684], ["C", 0.3333, 0.3333, 0.0684], ["C", 0.5, 0.6667, 0.0684], ["C", 0.5, 0.1667, 0.0684], ["C", 0.6667, 0.5, 0.0684], ["C", 0.8333, 0.8333, 0.0684], ["C", 0.6667, 1.0, 0.0684], ["C", 0.8333, 0.3333, 0.0684], ["C", 0.0, 0.6667, 0.0684], ["C", 0.0, 0.1667, 0.0684], ["Si", 0.1667, 0.5, 0.1096], ["Si", 0.3333, 0.8333, 0.1096], ["Si", 0.1667, 1.0, 0.1096], ["Si", 0.3333, 0.3333, 0.1096], ["Si", 0.5, 0.6667, 0.1096], ["Si", 0.5, 0.1667, 0.1096], ["Si", 0.6667, 0.5, 0.1096], ["Si", 0.8333, 0.8333, 0.1096], ["Si", 0.6667, 1.0, 0.1096], ["Si", 0.8333, 0.3333, 0.1096], ["Si", 0.0, 0.6667, 0.1096], ["Si", 0.0, 0.1667, 0.1096], ["C", 0.1667, 0.6667, 0.1234], ["C", 0.3333, 0.0, 0.1234], ["C", 0.1667, 0.1667, 0.1234], ["C", 0.3333, 0.5, 0.1234], ["C", 0.5, 0.8333, 0.1234], ["C", 0.5, 0.3333, 0.1234], ["C", 0.6667, 0.6667, 0.1234], ["C", 0.8333, 0.0, 0.1234], ["C", 0.6667, 0.1667, 0.1234], ["C", 0.8333, 0.5, 0.1234], ["C", 0.0, 0.8333, 0.1234], ["C", 0.0, 0.3333, 0.1234], ["Si", 0.1667, 0.6667, 0.1645], ["Si", 0.3333, 0.0, 0.1645], ["Si", 0.1667, 0.1667, 0.1645], ["Si", 0.3333, 0.5, 0.1645], ["Si", 0.5, 0.8333, 0.1645], ["Si", 0.5, 0.3333, 0.1645], ["Si", 0.6667, 0.6667, 0.1645], ["Si", 0.8333, 0.0, 0.1645], ["Si", 0.6667, 0.1667, 0.1645], ["Si", 0.8333, 0.5, 0.1645], ["Si", 0.0, 0.8333, 0.1645], ["Si", 0.0, 0.3333, 0.1645], ["C", 1.0, 0.5, 0.1781], ["C", 0.1667, 0.8333, 0.1781], ["C", 0.0, 0.0, 0.1781], ["C", 0.1667, 0.3333, 0.1781], ["C", 0.3333, 0.6667, 0.1781], ["C", 0.3333, 0.1667, 0.1781], ["C", 0.5, 0.5, 0.1781], ["C", 0.6667, 0.8333, 0.1781], ["C", 0.5, 1.0, 0.1781], ["C", 0.6667, 0.3333, 0.1781], ["C", 0.8333, 0.6667, 0.1781], ["C", 0.8333, 0.1667, 0.1781], ["Si", 1.0, 0.5, 0.2193], ["Si", 0.1667, 0.8333, 0.2193], ["Si", 0.0, 0.0, 0.2193], ["Si", 0.1667, 0.3333, 0.2193], ["Si", 0.3333, 0.6667, 0.2193], ["Si", 0.3333, 0.1667, 0.2193], ["Si", 0.5, 0.5, 0.2193], ["Si", 0.6667, 0.8333, 0.2193], ["Si", 0.5, 1.0, 0.2193], ["Si", 0.6667, 0.3333, 0.2193], ["Si", 0.8333, 0.6667, 0.2193], ["Si", 0.8333, 0.1667, 0.2193], ["C", 0.1667, 0.6667, 0.233], ["C", 0.3333, 0.0, 0.233], ["C", 0.1667, 0.1667, 0.233], ["C", 0.3333, 0.5, 0.233], ["C", 0.5, 0.8333, 0.233], ["C", 0.5, 0.3333, 0.233], ["C", 0.6667, 0.6667, 0.233], ["C", 0.8333, 0.0, 0.233], ["C", 0.6667, 0.1667, 0.233], ["C", 0.8333, 0.5, 0.233], ["C", 0.0, 0.8333, 0.233], ["C", 0.0, 0.3333, 0.233], ["H", 0.1667, 0.6667, 0.2563], ["H", 0.3333, 0.0, 0.2563], ["H", 0.1667, 0.1667, 0.2563], ["H", 0.3333, 0.5, 0.2563], ["H", 0.5, 0.8333, 0.2563], ["H", 0.5, 0.3333, 0.2563], ["H", 0.6667, 0.6667, 0.2563], ["H", 0.8333, 0.0, 0.2563], ["H", 0.6667, 0.1667, 0.2563], ["H", 0.8333, 0.5, 0.2563], ["H", 0.0, 0.8333, 0.2563], ["H", 0.0, 0.3333, 0.2563], ["O", 0.1604, 0.3235, 0.9627], ["O", 0.3458, 0.6343, 0.8575], ["Sn", 0.6947, 0.487, 0.8321], ["Sc", 0.0036, 0.8435, 0.6612], ["O", 0.4812, 0.9498, 0.861], ["O", 0.6261, 0.6217, 0.8104], ["Sn", 0.3306, 0.5098, 0.6606], ["Sn", 0.8319, 0.5324, 0.7083], ["Sc", 0.6434, 0.0098, 0.8323], ["Sc", 0.4, 0.0229, 0.7767], ["Sc", 0.8132, 0.8175, 0.8277], ["O", 0.6676, 0.9835, 0.9108], ["Sn", 0.3407, 0.981, 0.8836], ["O", 0.6541, 0.5084, 0.6833], ["O", 0.1602, 0.979, 0.9052], ["O", 0.6721, 0.8221, 0.9645], ["O", 0.6761, 0.3225, 0.9637], ["O", 0.1821, 0.3186, 0.8481], ["O", 0.1672, 0.8299, 0.9649], ["O", 0.3284, 0.1649, 0.9648], ["O", 0.8226, 0.3135, 0.9175], ["Sc", 0.1834, 0.6915, 0.9404], ["O", 0.8211, 0.1497, 0.7371], ["O", 0.5544, 0.0297, 0.7984], ["Sc", 0.1749, 0.1661, 0.8743], ["Sc", 0.703, 0.6847, 0.7651], ["Sc", 0.3973, 0.5045, 0.833], ["O", 0.8367, 0.6739, 0.8547], ["O", 0.8391, 0.8286, 0.9086], ["O", 0.01, 0.4828, 0.8511], ["O", 0.5007, 0.6814, 0.6786], ["O", 0.3292, 0.8503, 0.6845], ["O", 0.4974, 0.509, 0.9636], ["Sc", 0.8345, 0.0103, 0.7048], ["Sn", 0.6474, 0.1303, 0.9355], ["Sc", 0.5158, 0.8855, 0.6633], ["O", 0.5033, 0.5068, 0.6328], ["O", 0.3324, 0.6714, 0.633], ["O", 0.3561, 0.1563, 0.7967], ["Sn", 0.3187, 0.0007, 0.71], ["O", 0.162, 0.5009, 0.6798], ["Sc", 0.4935, 0.3291, 0.8944], ["O", 0.3157, 0.7933, 0.9058], ["O", 0.6523, 0.8281, 0.6325], ["O", 0.6698, 0.3717, 0.7326], ["O", 0.5383, 0.5495, 0.7422], ["O", 0.8453, 0.1821, 0.6325], ["O", 0.8281, 0.6861, 0.6327], ["Sn", 0.8661, 0.0811, 0.7728], ["O", 0.9986, 0.6428, 0.9112], ["O", 0.9987, 0.6774, 0.6843], ["O", 0.4877, 0.0499, 0.737], ["Sc", 0.5029, 0.795, 0.8857], ["O", 0.177, 0.3406, 0.6334], ["O", 0.1587, 0.499, 0.9136], ["O", 0.5016, 0.1446, 0.9097], ["O", 0.0236, 0.0089, 0.633], ["O", 0.669, 0.0243, 0.6892], ["Sn", 0.6712, 0.6833, 0.6595], ["O", 0.7605, 0.9481, 0.8048], ["Sc", 0.1617, 0.168, 0.6635], ["O", 0.9976, 0.5004, 0.963], ["O", 0.3216, 0.2235, 0.7365], ["O", 0.3544, 0.3542, 0.6808], ["Sn", 0.1674, 0.6199, 0.8762], ["Sn", 0.8356, 0.9991, 0.8874], ["Sc", 0.6748, 0.1855, 0.7166], ["O", 0.8204, 0.6439, 0.9637], ["O", 0.0129, 0.5027, 0.6331], ["O", 0.1558, 0.8002, 0.8634], ["Sn", 0.983, 0.797, 0.8851], ["Sn", 0.2665, 0.2493, 0.7764], ["O", 0.8312, 0.8373, 0.6824], ["O", 0.3326, 0.1824, 0.6324], ["O", 0.0035, 0.0031, 0.9648], ["O", 0.9016, 0.7902, 0.7918], ["Sc", 0.166, 0.1111, 0.9387], ["O", 0.8188, 0.8996, 0.7455], ["O", 0.0017, 0.1746, 0.6836], ["O", 0.0624, 0.0947, 0.7704], ["O", 0.2069, 0.913, 0.7475], ["O", 0.0155, 0.1575, 0.9083], ["O", 0.3153, 0.6429, 0.9641], ["O", 0.9833, 0.9737, 0.86], ["O", 0.8621, 0.672, 0.7395], ["Sc", 0.16, 0.6743, 0.6626], ["O", 0.67, 0.4958, 0.9145], ["O", 0.5047, 0.9981, 0.9643], ["O", 0.3065, 0.3028, 0.9109], ["O", 0.6758, 0.8532, 0.8589], ["Sc", 0.3396, 0.4891, 0.9347], ["O", 0.8348, 0.1478, 0.8572], ["Sn", 0.4939, 0.3822, 0.718], ["Sc", 0.5133, 0.3105, 0.6556], ["Sc", 0.0064, 0.8754, 0.7562], ["O", 0.5142, 0.4433, 0.8573], ["O", 0.1461, 0.8171, 0.6327], ["Sc", 0.6756, 0.6852, 0.9358], ["O", 0.9337, 0.2634, 0.7961], ["O", 0.8302, 0.1697, 0.9633], ["O", 0.3062, 0.4271, 0.795], ["O", 0.1575, 0.0045, 0.6869], ["O", 0.4825, 0.1946, 0.6916], ["O", 0.3498, 0.1557, 0.8655], ["O", 0.4985, 0.6426, 0.9125], ["Sc", 0.9605, 0.3254, 0.6634], ["Sc", 0.9984, 0.3073, 0.9331], ["O", 0.6707, 0.3394, 0.6313], ["Sn", 0.9988, 0.3074, 0.8359], ["Sn", 0.825, 0.489, 0.9362], ["O", 0.8408, 0.3623, 0.6921], ["O", 0.5001, 0.0009, 0.632]]}, "definitions": "The barrier for holes is the channel's valence edge less the insulator's, and that for electrons is the insulator's conduction edge less the channel's. By our own rule, the glass's valence edge passes over one filled level for every 20 anions, which in oxides usually puts it 0.2 to 0.7 eV under the highest, and with nitrogen can put it further. Its conduction edge passes over up to as many empty levels that are spread over fewer than ten atoms.", "notes_on_the_results": {"why_null": "Most of this design's stacks have no gap, so charge can cross their interfaces and pin the line-up. The mean barriers are left null, as are those of each stack with no gap."}, "run_times": ["r²SCAN and HSE06 on the channel's crystal (8 atoms): 8 s on 16 vCPUs (Intel Xeon).", "melt, quench and vibrations of the glass with PET-MAD, 6 runs (108 atoms): 2,103 to 2,204 s each on 4 vCPUs (AMD EPYC).", "r²SCAN relaxation of the glass in the DFT code, 6 runs (108 atoms): 97 to 537 s each on 16 vCPUs (AMD EPYC).", "levels of the glass in the DFT code, once with HSE06 and twice with dielectric-dependent PBE0, 6 runs (108 atoms): 332 to 601 s each on 16 vCPUs (AMD EPYC, Intel Xeon).", "melt and quench of the insulator on the channel with PET-MAD, 10 runs (280 atoms): 701 to 1,412 s each on 16 vCPUs (AMD EPYC, Intel Xeon).", "r²SCAN relaxation of the stack in the DFT code, 10 runs (376 atoms): 295 to 664 s each on 16 vCPUs (AMD EPYC, Intel Xeon)."]}